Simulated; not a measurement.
{"title": "Ga in place of Ge, by its depth in Cl-covered Ge(001)-2×1", "sort": "surface segregation", "process": "epitaxy on Ge from the vapour, or its doping, pretreatment or contamination", "equation": "Ga (deep) + Ge (shallow) → Ga (shallow) + Ge (deep)", "surface": "Cl-covered Ge(001)-2×1: rows of dimers, four to a cell. Each dangling bond bears Cl.", "series": [{"series": "surface segregation, as the dopant changes (crystal: Ge; face: (001)-2×1; cover: Cl; in a cell of four dimers)", "what_changes": "the dopant", "here": "Ga"}, {"series": "surface segregation, as the crystal changes (dopant: Ga; face: (001)-2×1; cover: Cl)", "what_changes": "the crystal", "here": "Ge, in a cell of four dimers"}, {"series": "surface segregation, as the cover changes (dopant: Ga; crystal: Ge; face: (001)-2×1; in a cell of four dimers)", "what_changes": "the cover", "here": "Cl"}, {"series": "surface segregation, as the face changes (dopant: Ga; crystal: Ge; cover: Cl)", "what_changes": "the face", "here": "(001)-2×1, in a cell of four dimers"}], "method": {"slab": "The slab has 14 atomic layers, and was built at the bulk's r²SCAN+rVV10 lattice constants. Its lowest two layers are held, as is the underside's ending of H. The top's reconstruction and cover were chosen, and weren't tested against others. The dopant was relaxed from the lattice's sites. No other form, such as an interstitial, was searched for. For this record DFT relaxed all but the 32 held atoms of the slab's 136 (GaGe₁₁₁H₁₆Cl₈), in a periodic cell of 11.31 by 11.31 Å at 90° (1.28 nm²) that is 35 Å high.", "dft": "Plane-wave PAW DFT in our DFT code, with a cutoff of 510 eV (around which the plane waves fade out), a 2×2 mesh of k-points shifted from Γ by 0.5 and 0.5 of a step, Gaussian smearing of 0.02 eV and a dipole correction. Each gas is one molecule in a box, at the same cutoff. Structures were converged on r²SCAN+rVV10's own forces, to 0.03 eV/Å unless a doubt says otherwise, by our optimiser, in which a learned potential only chooses the next point. Each energy is then a single point with a search for lower electronic states, magnetic ones included. The values in HSE06-D3(BJ), rev-vdW-DF2 and RPBE are such single points on r²SCAN+rVV10's structures, and not those methods' own minima or saddles. RPBE has no dispersion term, so can put a state that dispersion binds, as it does a large adsorbed molecule, far too high.", "search": "Each slab was relaxed by DFT from the built lattice, with no search for rebuilt forms, so a lower form may exist."}, "known_errors": ["This sort of step missed our check against measurements. Against 6 measured segregation enthalpies on Si(001) and Ge(001), r²SCAN+rVV10 was off by 0.29 eV on average (53% of their mean size), and too low in 4. On the same structures the error was 0.30 eV (53%) in HSE06-D3(BJ), 0.26 eV (47%) in rev-vdW-DF2, 0.28 eV (51%) in RPBE. Of 9 differences over 0.3 eV between those cases, r²SCAN+rVV10 had the right sign in 8, and was off by 0.39 eV (72%) on average. The references are all one laboratory's, from growth that may not have reached equilibrium, and no compound was checked.", "On our structures, mostly of non-metals, VASP's single points repeated 133 of r²SCAN+rVV10's barriers to 0.008 eV on average (1% of their mean size), and 159 reaction energies to 0.012 eV (1%). A finer k-mesh moved such values by under 0.01 eV on average (under 1%), and by 0.17 eV at most.", "Segregation energies can depend more on the k-mesh than that average, where the dopant gives a carrier. A dopant can also give its carrier to the surface's own states, and its energy then needn't have levelled off by the deep reference's layer.", "Energies are electronic ones, extrapolated to no smearing, with no zero-point, thermal or entropy terms and no spin–orbit coupling. They hold for this slab and coverage, and the slab's size wasn't varied for this case."], "values": [{"quantity": "segregation energy to the top atomic layer", "definition": "The neutral slab's energy with the Ga atom there, less that with it in the ninth atomic layer, so it's negative where the shallower site is favoured. There is one Ga atom to 128 Å² of the face, so neither state is the dilute bulk's. In a covered site the Ga atom starts bonded to that site's Cl.", "eV": {"r²SCAN+rVV10": -0.21, "HSE06-D3(BJ)": -0.21, "rev-vdW-DF2": -0.21, "RPBE": -0.23}, "agreement": "The slab's 3 methods with dispersion agree on the sign, and span 0.00 eV, or 0% of r²SCAN+rVV10's value. RPBE, without dispersion, has the same sign as r²SCAN+rVV10."}, {"quantity": "segregation energy to the second atomic layer", "definition": "As for the value before, at this site.", "eV": {"r²SCAN+rVV10": 0.11, "HSE06-D3(BJ)": 0.11, "rev-vdW-DF2": 0.09, "RPBE": 0.08}, "agreement": "The slab's 3 methods with dispersion agree on the sign, and span 0.02 eV, or 18% of r²SCAN+rVV10's value. RPBE, without dispersion, has the same sign as r²SCAN+rVV10."}, {"quantity": "segregation energy to the third atomic layer (between the dimer rows)", "definition": "As for the value before, at this site.", "eV": {"r²SCAN+rVV10": -0.12, "HSE06-D3(BJ)": -0.13, "rev-vdW-DF2": -0.11, "RPBE": -0.12}, "agreement": "The slab's 3 methods with dispersion agree on the sign, and span 0.02 eV, or 17% of r²SCAN+rVV10's value. RPBE, without dispersion, has the same sign as r²SCAN+rVV10."}, {"quantity": "segregation energy to the third atomic layer (under a dimer row)", "definition": "As for the value before, at this site.", "eV": {"r²SCAN+rVV10": 0.2, "HSE06-D3(BJ)": 0.21, "rev-vdW-DF2": 0.19, "RPBE": 0.18}, "agreement": "The slab's 3 methods with dispersion agree on the sign, and span 0.02 eV, or 10% of r²SCAN+rVV10's value. RPBE, without dispersion, has the same sign as r²SCAN+rVV10."}, {"quantity": "segregation energy to the fourth atomic layer (between the dimer rows)", "definition": "As for the value before, at this site.", "eV": {"r²SCAN+rVV10": -0.06, "HSE06-D3(BJ)": -0.06, "rev-vdW-DF2": -0.06, "RPBE": -0.07}, "agreement": "The slab's 3 methods with dispersion agree on the sign, and span 0.00 eV. RPBE, without dispersion, has the same sign as r²SCAN+rVV10."}, {"quantity": "segregation energy to the fourth atomic layer (under a dimer row)", "definition": "As for the value before, at this site.", "eV": {"r²SCAN+rVV10": 0.11, "HSE06-D3(BJ)": 0.12, "rev-vdW-DF2": 0.11, "RPBE": 0.1}, "agreement": "The slab's 3 methods with dispersion agree on the sign, and span 0.01 eV, or 9% of r²SCAN+rVV10's value. RPBE, without dispersion, has the same sign as r²SCAN+rVV10."}, {"quantity": "segregation energy to the sixth atomic layer", "definition": "As for the value before, at this site.", "eV": {"r²SCAN+rVV10": 0.0, "HSE06-D3(BJ)": 0.0, "rev-vdW-DF2": 0.0, "RPBE": -0.01}, "agreement": "The slab's 3 methods with dispersion span 0.00 eV."}, {"quantity": "segregation energy to the top atomic layer, with that site's Cl gone to the gas as ½ Cl₂", "definition": "The energy of the slab with a bare Ga atom in its top layer and of half a Cl₂ molecule, less that of the wholly covered slab with the Ga atom in the ninth atomic layer.", "eV": {"r²SCAN+rVV10": 1.8, "HSE06-D3(BJ)": 1.54, "rev-vdW-DF2": 1.8, "RPBE": 1.55}, "agreement": "The slab's 3 methods with dispersion agree on the sign, and span 0.26 eV, or 14% of r²SCAN+rVV10's value. RPBE, without dispersion, has the same sign as r²SCAN+rVV10."}], "notes": ["In HSE06-D3(BJ) the total moment of 8 of the states doesn't fit the number of electrons, since levels are partly filled over the k-points. A state with a gap may lie lower in that method."], "states": {"about": "All of these are r²SCAN+rVV10's, unless a key names another method. An atom's number is its place in the cell, and a bonded neighbour is any atom within about 1.3 times the sum of the covalent radii, which at a saddle can be a mere contact. Bader's charges are left out where their basins were doubtful, and on a slab with covalent bonds between like atoms, where their signs can mislead. Löwdin's are on another scale, and are too positive by the electrons that their orbitals miss, as their mean shows. A slab's gap and edges are those of the whole thin slab at its k-points, surface states and underside included, so they aren't the material's own. Those points omit Γ, so they can overstate even the slab's gap, and serve only to compare states. Where a molecule has no bound empty level, its LUMO is a state of its box. The dipole is the whole cell's, and is positive where its positive end is on top.", "each": [{"state": "Ga in the top atomic layer", "formula": "GaGe₁₁₁H₁₆Cl₈", "forms_relaxed_by_dft": 1, "bonded_neighbours_Å": {"Ga6": "Cl135 2.14, Ge12 2.49, Ge13 2.49, Ge8 2.52"}, "loewdin_charges_e": {"Ga6": 0.19, "mean of all atoms": 0.03}, "gap_eV": {"r²SCAN+rVV10": 0.0, "HSE06-D3(BJ)": 0.0}, "dipole_e_Å": -1.3, "positions_Å": "Ga6 6.17 6.17 25.46; Ge8 7.95 7.95 25.33; Ge12 7.09 4.35 24.03; Ge13 4.35 7.09 24.03; Cl135 5.60 5.60 27.45"}, {"state": "Ga in the second atomic layer", "formula": "GaGe₁₁₁H₁₆Cl₈", "forms_relaxed_by_dft": 1, "bonded_neighbours_Å": {"Ga12": "Ge20 2.43, Ge4 2.45, Ge6 2.45, Ge22 2.46"}, "loewdin_charges_e": {"Ga12": -0.13, "mean of all atoms": 0.03}, "gap_eV": {"r²SCAN+rVV10": 0.0, "HSE06-D3(BJ)": 0.0}, "dipole_e_Å": -1.22, "positions_Å": "Ge4 9.00 3.37 25.31; Ge6 6.20 6.17 25.31; Ga12 7.11 4.28 24.05; Ge20 5.67 2.84 22.72; Ge22 8.45 5.62 22.48"}, {"state": "Ga in the third atomic layer (between the dimer rows)", "formula": "GaGe₁₁₁H₁₆Cl₈", "forms_relaxed_by_dft": 1, "bonded_neighbours_Å": {"Ga20": "Ge9 2.43, Ge12 2.43, Ge26 2.47, Ge27 2.47"}, "loewdin_charges_e": {"Ga20": -0.09, "mean of all atoms": 0.03}, "gap_eV": {"r²SCAN+rVV10": 0.0, "HSE06-D3(BJ)": 0.0}, "dipole_e_Å": -1.2, "positions_Å": "Ge9 4.19 1.36 23.99; Ge12 7.12 4.29 23.99; Ga20 5.66 2.83 22.72; Ge26 7.05 1.44 21.23; Ge27 4.27 4.22 21.23"}, {"state": "Ga in the third atomic layer (under a dimer row)", "formula": "GaGe₁₁₁H₁₆Cl₈", "forms_relaxed_by_dft": 1, "bonded_neighbours_Å": {"Ga22": "Ge28 2.42, Ge30 2.43, Ge14 2.43, Ge12 2.43"}, "loewdin_charges_e": {"Ga22": -0.15, "mean of all atoms": 0.03}, "gap_eV": {"r²SCAN+rVV10": 0.0, "HSE06-D3(BJ)": 0.0}, "dipole_e_Å": -1.23, "positions_Å": "Ge12 7.14 4.31 23.98; Ge14 9.83 7.00 23.98; Ga22 8.49 5.66 22.46; Ge28 9.88 4.26 21.06; Ge30 7.09 7.05 21.06"}, {"state": "Ga in the fourth atomic layer (between the dimer rows)", "formula": "GaGe₁₁₁H₁₆Cl₈", "forms_relaxed_by_dft": 1, "bonded_neighbours_Å": {"Ga27": "Ge38 2.43, Ge35 2.43, Ge21 2.46, Ge20 2.46"}, "loewdin_charges_e": {"Ga27": -0.11, "mean of all atoms": 0.03}, "gap_eV": {"r²SCAN+rVV10": 0.0, "HSE06-D3(BJ)": 0.0}, "dipole_e_Å": -1.14, "positions_Å": "Ge20 5.64 2.85 22.68; Ge21 2.85 5.64 22.68; Ga27 4.24 4.24 21.22; Ge35 2.87 2.87 19.75; Ge38 5.61 5.61 19.75"}, {"state": "Ga in the fourth atomic layer (under a dimer row)", "formula": "GaGe₁₁₁H₁₆Cl₈", "forms_relaxed_by_dft": 1, "bonded_neighbours_Å": {"Ga30": "Ge38 2.40, Ge40 2.40, Ge22 2.43, Ge24 2.43"}, "loewdin_charges_e": {"Ga30": -0.14, "mean of all atoms": 0.03}, "gap_eV": {"r²SCAN+rVV10": 0.0, "HSE06-D3(BJ)": 0.0}, "dipole_e_Å": -1.16, "positions_Å": "Ge22 8.48 5.67 22.44; Ge24 5.67 8.48 22.44; Ga30 7.07 7.07 21.05; Ge38 5.64 5.64 19.75; Ge40 8.50 8.50 19.75"}, {"state": "Ga in the sixth atomic layer", "formula": "GaGe₁₁₁H₁₆Cl₈", "forms_relaxed_by_dft": 1, "bonded_neighbours_Å": {"Ga44": "Ge52 2.41, Ge54 2.43, Ge36 2.44, Ge38 2.44"}, "loewdin_charges_e": {"Ga44": -0.13, "mean of all atoms": 0.03}, "gap_eV": {"r²SCAN+rVV10": 0.0, "HSE06-D3(BJ)": 0.0}, "dipole_e_Å": -1.07, "positions_Å": "Ge36 8.44 2.81 19.73; Ge38 5.64 5.61 19.73; Ga44 7.05 4.22 18.30; Ge52 5.67 2.84 16.88; Ge54 8.47 5.64 16.95"}, {"state": "Ga in the ninth atomic layer", "formula": "GaGe₁₁₁H₁₆Cl₈", "forms_relaxed_by_dft": 1, "bonded_neighbours_Å": {"Ga70": "Ge59 2.41, Ge62 2.42, Ge77 2.44, Ge76 2.44"}, "loewdin_charges_e": {"Ga70": -0.13, "mean of all atoms": 0.03}, "gap_eV": {"r²SCAN+rVV10": 0.0, "HSE06-D3(BJ)": 0.0}, "dipole_e_Å": -0.98, "positions_Å": "Ge59 4.26 4.26 15.44; Ge62 7.06 7.06 15.48; Ga70 5.66 5.66 14.08; Ge76 7.06 4.27 12.65; Ge77 4.27 7.06 12.65"}, {"state": "Ga in the top atomic layer, without that site's Cl", "formula": "GaGe₁₁₁H₁₆Cl₇", "forms_relaxed_by_dft": 1, "bonded_neighbours_Å": {"Ga6": "Ge12 2.40, Ge13 2.40, Ge8 2.49"}, "loewdin_charges_e": {"Ga6": 0.18, "mean of all atoms": 0.03}, "gap_eV": {"r²SCAN+rVV10": 0.93, "HSE06-D3(BJ)": 1.3}, "band_edges_from_the_vacuum_eV": {"r²SCAN+rVV10": {"highest_filled": -6.0, "lowest_empty": -5.07}, "HSE06-D3(BJ)": {"highest_filled": -6.21, "lowest_empty": -4.91}}, "dipole_e_Å": -0.92, "positions_Å": "Ga6 6.26 6.26 25.00; Ge8 8.01 8.01 25.27; Ge12 7.13 4.25 24.00; Ge13 4.25 7.13 24.00"}, {"state": "Cl₂ in the gas", "formula": "Cl₂", "bonded_neighbours_Å": {"Cl1": "Cl2 1.99"}, "loewdin_charges_e": {"Cl1": 0.05, "mean of all atoms": 0.05}, "homo_lumo_gap_eV": {"r²SCAN+rVV10": 3.47, "HSE06-D3(BJ)": 4.75}}]}, "run_times": ["r²SCAN+rVV10 relaxation in our DFT code, with the learned potential PET-MAD choosing the steps, 8 runs (136 atoms): 331 to 1,094 s each on 32 vCPUs (AMD EPYC, Intel Xeon).", "r²SCAN+rVV10 single point in our DFT code, with a search for lower electronic states, 8 runs (136 atoms): 282 to 837 s each on 32 vCPUs (AMD EPYC, Intel Xeon).", "r²SCAN+rVV10 relaxation in our DFT code, with the learned potential PET-MAD choosing the steps (135 atoms): 188 s on 16 vCPUs (AMD EPYC).", "r²SCAN+rVV10 single point in our DFT code, with a search for lower electronic states (135 atoms): 395 s on 16 vCPUs (AMD EPYC).", "r²SCAN+rVV10 relaxation of a molecule in our DFT code, with the learned potential PET-MAD choosing the steps (2 atoms): 25 s on 8 vCPUs (AMD EPYC).", "r²SCAN+rVV10 single point of a molecule in our DFT code, with a search for lower electronic states (2 atoms): 19 s on 8 vCPUs (AMD EPYC).", "rev-vdW-DF2 single point in our DFT code, with a search for lower electronic states, 8 runs (136 atoms): 149 to 217 s each on 32 vCPUs (AMD EPYC, Intel Xeon).", "RPBE single point in our DFT code, with a search for lower electronic states, 8 runs (136 atoms): 136 to 525 s each on 32 vCPUs (AMD EPYC, Intel Xeon).", "HSE06-D3(BJ) single point in our DFT code, with a search for lower electronic states, 5 runs (136 atoms): 779 to 2,492 s each on 60 vCPUs (AMD EPYC, Intel Xeon).", "HSE06-D3(BJ) single point in our DFT code, with a search for lower electronic states, 4 runs (135 to 136 atoms): 42 to 48 s each on one H100.", "rev-vdW-DF2 single point in our DFT code, with a search for lower electronic states (135 atoms): 370 s on 16 vCPUs (Intel Xeon).", "RPBE single point in our DFT code, with a search for lower electronic states (135 atoms): 341 s on 16 vCPUs (AMD EPYC).", "rev-vdW-DF2 single point of a molecule in our DFT code, with a search for lower electronic states (2 atoms): 15 s on 8 vCPUs (Intel Xeon).", "RPBE single point of a molecule in our DFT code, with a search for lower electronic states (2 atoms): 8 s on 8 vCPUs (Intel Xeon).", "HSE06-D3(BJ) single point of a molecule in our DFT code, with a search for lower electronic states (2 atoms): 13 s on 8 vCPUs (Intel Xeon).", "ωB97M-V single point of a molecule in our DFT code, with a search for lower electronic states (2 atoms): 32 s on 8 vCPUs (Intel Xeon)."]}